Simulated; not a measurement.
{"series": "Tl on C in 3C-SiC", "what_changes": "the dopant's concentration, and with it the shape of its ordered array", "about": "These values are gathered from the members' own records, and the series may have further members that aren't given here. A pair of members is compared in the methods that have both. The methods disagree on it if two put it in opposite orders, each by more than any stated margin, and it's otherwise too close to tell if one is within that margin. Signs are counted likewise. A percentage is null where the mean size is within the margin. Agreement between methods doesn't show that they're right.", "quantities": [{"quantity": "free electrons for each dopant, with holes negative", "methods_and_checks": ["Plane-wave PAW calculations in VASP 6.6.1 (our patched build) of ordered supercells with the undoped lattice, on r²SCAN's structures (with rVV10 in a layered host), with no spin–orbit coupling. Our own script unfolds their bands onto the host's."], "members": [{"member": "1.56% of the C sites (7.6×10²⁰ cm⁻³)", "note": "In r²SCAN, TASK and LAK it has a moment. In r²SCAN its carriers are neither clearly free nor clearly bound.", "TASK": 0.0, "LAK": 0.0}, {"member": "3.12% of the C sites (1.5×10²¹ cm⁻³)", "note": "In HSE06, r²SCAN, TASK and LAK it has a moment. In HSE06, r²SCAN, TASK and LAK a band edge isn't well defined.", "HSE06": 0.0, "r²SCAN": 0.0, "TASK": 0.0, "LAK": 0.0}, {"member": "6.25% of the C sites (3.0×10²¹ cm⁻³)", "note": "In LAK it has a moment. In LAK its carriers are neither clearly free nor clearly bound. In HSE06, r²SCAN, TASK and LAK a band edge isn't well defined.", "HSE06": 0.0, "r²SCAN": 0.0, "TASK": 0.0}], "agreement": {"margin": 0.15, "all methods": {"on_each_member's_sign": {"agree": 0, "disagree": 0, "too_close_to_tell": 3}, "on_each_pair's_order": {"agree": 0, "disagree": 0, "too_close_to_tell": 2}}, "LAK against TASK": {"on_each_member's_sign": {"agree": 0, "disagree": 0, "too_close_to_tell": 2}, "on_each_pair's_order": {"agree": 0, "disagree": 0, "too_close_to_tell": 1}, "mean_difference": 0.0, "mean_absolute_difference_as_percent_of_the_mean_size": null, "mean_absolute_difference_in_changes_between_members_as_percent_of_their_mean_size": null}, "HSE06 against TASK": {"on_each_member's_sign": {"agree": 0, "disagree": 0, "too_close_to_tell": 2}, "on_each_pair's_order": {"agree": 0, "disagree": 0, "too_close_to_tell": 1}, "mean_difference": 0.0, "mean_absolute_difference_as_percent_of_the_mean_size": null, "mean_absolute_difference_in_changes_between_members_as_percent_of_their_mean_size": null}, "r²SCAN against TASK": {"on_each_member's_sign": {"agree": 0, "disagree": 0, "too_close_to_tell": 2}, "on_each_pair's_order": {"agree": 0, "disagree": 0, "too_close_to_tell": 1}, "mean_difference": 0.0, "mean_absolute_difference_as_percent_of_the_mean_size": null, "mean_absolute_difference_in_changes_between_members_as_percent_of_their_mean_size": null}}}, {"quantity": "the lattice's mean linear strain over the dopants' density, in Å³", "methods_and_checks": ["r²SCAN in VASP 6.6.1 (our patched build): the stress of an ordered supercell, relaxed at the undoped lattice, over the host's stiffness. Against measured lattices, for 17 dopants in Si, Ge, diamond, GaAs, GaSb and two oxides, the median error in the strain over the dopants' density was 0.25 Å³, or 9%, with every sign right, which passed our check. In those oxides, Nb's in SrTiO₃ was 1% too large, and Sn's in In₂O₃ 37% too small. It has no layered host."], "members": [{"member": "1.56% of the C sites (7.6×10²⁰ cm⁻³)", "note": "In r²SCAN, TASK and LAK it has a moment. In r²SCAN its carriers are neither clearly free nor clearly bound.", "r²SCAN": 7.71}, {"member": "3.12% of the C sites (1.5×10²¹ cm⁻³)", "note": "In HSE06, r²SCAN, TASK and LAK it has a moment. In HSE06, r²SCAN, TASK and LAK a band edge isn't well defined.", "r²SCAN": 7.69}, {"member": "6.25% of the C sites (3.0×10²¹ cm⁻³)", "note": "In LAK it has a moment. In LAK its carriers are neither clearly free nor clearly bound. In HSE06, r²SCAN, TASK and LAK a band edge isn't well defined.", "r²SCAN": 7.62}]}]}